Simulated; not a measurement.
{"material": "amorphous Zr₅₆Ti₁₉Ta₁₅Al₁₀ oxide", "family": "amorphous high-κ oxides", "design": {"base": "Zr", "second": "Ti", "second_percent": 19, "third": "Ta", "third_percent": 15, "fourth": "Al", "fourth_percent": 10, "nitrogen": 0}, "nominal_atomic_percent": {"Al": 3.31, "O": 66.94, "Ta": 4.96, "Ti": 6.28, "Zr": 18.51}, "method": "One cell of this glass, which learned potentials quenched from the melt and DFT then relaxed. One cell's values scatter about the glass's. Springs kept the hot anions from pairing. So fast a quench leaves more disorder than a real glass has, and the composition may really crystallise or unmix. VASP then calculated the cells in r²SCAN+rVV10 at one k-point, without spin. A cell counts as relaxed if no force is over 0.15 eV/Å. A learned potential proposes how the ions follow a strain or a field, and directions in which it slides are pinned. That can leave one cell's modulus a fifth too high. The moduli are Voigt's averages, an upper bound. Neighbours are counted within 1.32 times the cation's usual distance to its three nearest anions, and their means are over the cations. The mean bond length averages each kind of bond's median. The formation energy is from the elements' crystals and molecules, whose runs had their own cutoff and k-meshes, with no correction. The electrons' responses are plain r²SCAN's. The spectrum is of independent electrons on a finer mesh, with the empty bands raised by HSE06's shift. Tauc's line is fitted where α is 30,000 to 200,000 per cm, and no gap is given where it ends well below the cells' lowest transitions. The index is at 633 nm, from ε∞ in a finite field, with that spectrum's dispersion.", "check_against_measurements": {"summary": "Against measurements on dense films and bulk glasses of oxides and oxynitrides, this method's mean error, and its root-mean-square error in a change, were: density 1% low and 5% (45 cases); Young's modulus 18% low and 21% (29 cases); index 1% high and 3% (34 cases); dielectric constant κ 3% low and 37% (76 cases); Tauc gap 13% low and 23% (31 cases, and 1 with no value). Over amorphous materials of all sorts, they were 1% high and 2% for 50 bond lengths, and 1% high and 13% for 53 coordination numbers. No formation energy or thermal conductivity was compared.", "properties": {"density": {"bar": "met", "least_change_taken_as_resolved": "12%"}, "Young's modulus": {"bar": "missed, with an error in a change of 21% (23% among films), against a bar of 11% and 64% for predicting no change", "least_change_taken_as_resolved": "26%"}, "refractive index": {"bar": "missed, with an error in a change of 4.1% among films, against a bar of 3.5% and 19% for predicting no change", "least_change_taken_as_resolved": "7%"}, "dielectric constant κ": {"bar": "missed, with an error in a change of 37% (45% among films), against a bar of 15% and 90% for predicting no change", "least_change_taken_as_resolved": "57%"}, "Tauc gap": {"bar": "missed, with an error in a change of 23%, against a bar of 9% and 39% for predicting no change", "least_change_taken_as_resolved": "26%"}, "mean bond length": {"bar": "missed, with an error in a change of 2.7% among films, against a bar of 2% and 22% for predicting no change", "least_change_taken_as_resolved": "4%"}, "mean coordination number": {"bar": "missed, with an error in a change of 13% (15% among films), against a bar of 10% and 69% for predicting no change", "least_change_taken_as_resolved": "17%"}}}, "known_limit": "In the comparison with measurements, five of nine films with much La or Zr had a calculated κ of 1.6 to 1.8 times the measured one, though two of LaLuO₃ had a third too little. So a rise in κ that comes from adding either may not be real.", "atoms_in_the_cell": {"Al": 3, "O": 65, "Ta": 5, "Ti": 6, "Zr": 18}, "density_g_per_cm3": 5.403, "youngs_modulus_gpa": 113.151, "mean_coordination": 5.875, "mean_bond_length_angstrom": 2.047, "formation_energy_ev_per_atom": -3.422, "bulk_modulus_gpa": 82.839, "shear_modulus_gpa": 44.465, "failures": [], "structure_from_the_learned_potential": {"cubic_cell_side_angstrom": 10.708, "positions_angstrom": {"Al": [[5.767, 1.877, 8.602], [7.319, 8.025, 8.598], [5.73, 10.495, 1.414]], "O": [[6.026, 4.759, 8.085], [8.856, 7.133, 8.641], [0.6, 8.107, 0.718], [8.509, 1.745, 4.118], [5.767, 7.999, 4.576], [2.72, 0.366, 8.136], [1.501, 2.112, 6.587], [9.486, 0.741, 6.592], [5.251, 1.516, 1.423], [8.065, 9.625, 4.87], [8.27, 1.646, 10.302], [1.493, 6.67, 6.211], [4.222, 6.279, 3.36], [5.45, 0.264, 9.156], [1.157, 1.184, 1.865], [10.708, 3.626, 10.622], [3.193, 7.208, 1.367], [0.155, 2.842, 3.805], [8.384, 6.874, 3.383], [9.222, 2.465, 1.716], [3.192, 8.558, 9.379], [9.68, 4.808, 2.298], [2.791, 1.76, 4.208], [9.782, 10.514, 2.841], [7.433, 10.401, 1.414], [2.99, 4.48, 6.593], [10.05, 10.296, 0.281], [2.485, 3.444, 9.313], [8.184, 6.002, 6.496], [5.24, 3.011, 9.832], [5.866, 7.283, 1.519], [10.376, 9.677, 8.344], [0.686, 7.128, 8.704], [8.032, 9.489, 9.295], [0.343, 4.499, 7.225], [4.497, 10.3, 6.082], [10.034, 4.763, 4.998], [0.477, 8.132, 3.347], [4.044, 7.338, 6.874], [5.359, 2.168, 4.901], [6.765, 8.396, 6.966], [1.36, 5.372, 1.663], [7.648, 3.733, 5.263], [9.937, 7.816, 5.746], [0.514, 10.219, 5.158], [5.327, 5.055, 5.384], [2.283, 4.85, 4.033], [2.714, 3.228, 1.668], [3.444, 6.204, 9.141], [2.603, 9.823, 2.516], [4.713, 3.879, 2.804], [6.021, 7.351, 9.525], [2.995, 0.659, 0.236], [4.75, 9.287, 0.442], [1.828, 8.99, 6.945], [7.198, 4.207, 2.859], [4.556, 2.441, 7.469], [8.995, 7.052, 0.74], [9.012, 3.908, 8.782], [4.523, 5.205, 0.577], [7.415, 4.47, 0.364], [7.335, 1.962, 7.832], [2.922, 8.088, 4.562], [10.665, 1.381, 8.773], [4.961, 10.227, 2.953]], "Ta": [[8.992, 3.663, 3.795], [3.251, 5.176, 2.131], [9.331, 0.204, 4.739], [4.466, 7.269, 10.54], [3.715, 10.435, 9.597]], "Ti": [[5.13, 8.643, 6.131], [5.905, 3.76, 4.333], [8.84, 3.395, 10.583], [1.149, 8.336, 5.202], [8.897, 0.612, 1.283], [2.357, 7.47, 7.977]], "Zr": [[0.683, 3.189, 1.814], [5.663, 3.447, 1.002], [0.736, 9.807, 1.909], [4.146, 8.382, 2.866], [9.97, 8.4, 9.848], [7.589, 4.106, 7.289], [8.778, 0.541, 8.574], [10.144, 6.345, 7.119], [3.249, 1.155, 2.359], [10.558, 6.686, 2.08], [3.535, 6.021, 5.289], [3.806, 1.444, 5.91], [7.891, 7.599, 5.183], [0.695, 3.209, 8.706], [0.868, 0.142, 7.209], [7.469, 6.171, 1.73], [4.027, 4.29, 8.394], [1.178, 3.785, 5.398]]}}, "structure_relaxed_by_dft": {"cubic_cell_side_angstrom": 10.672, "positions_angstrom": {"Al": [[5.764, 1.937, 8.554], [7.299, 7.996, 8.622], [5.766, 10.411, 1.394]], "O": [[6.066, 4.71, 8.054], [8.828, 7.111, 8.645], [0.553, 7.973, 0.814], [8.499, 1.744, 4.137], [5.715, 7.931, 4.619], [2.739, 0.429, 8.02], [1.419, 2.17, 6.54], [9.385, 0.637, 6.611], [5.293, 1.46, 1.404], [7.974, 9.573, 4.774], [8.297, 1.696, 10.34], [1.463, 6.648, 6.214], [4.253, 6.239, 3.357], [5.461, 0.293, 9.036], [1.215, 1.1, 1.889], [0.07, 3.464, 10.604], [3.151, 7.156, 1.377], [0.177, 2.82, 3.772], [8.28, 6.795, 3.313], [9.218, 2.4, 1.809], [3.164, 8.574, 9.347], [9.415, 4.737, 1.901], [2.828, 1.706, 4.167], [9.763, 10.469, 2.848], [7.459, 10.274, 1.397], [2.933, 4.533, 6.621], [10.073, 10.243, 0.304], [2.37, 3.549, 9.21], [8.209, 6.0, 6.449], [5.131, 2.991, 9.806], [5.776, 7.391, 1.566], [10.378, 9.64, 8.385], [0.706, 7.07, 8.736], [8.009, 9.454, 9.327], [0.015, 4.449, 6.978], [4.485, 10.276, 6.049], [10.09, 4.994, 4.457], [0.452, 8.065, 3.395], [4.045, 7.338, 6.886], [5.371, 2.145, 4.938], [6.784, 8.373, 6.979], [1.294, 5.288, 1.81], [7.74, 3.786, 5.203], [9.875, 7.871, 5.75], [0.518, 10.208, 5.141], [5.349, 5.026, 5.392], [2.384, 4.795, 4.049], [2.799, 3.199, 1.59], [3.437, 6.22, 9.141], [2.629, 9.717, 2.492], [4.69, 3.845, 2.848], [6.034, 7.276, 9.561], [2.997, 0.693, 0.199], [4.748, 9.31, 0.363], [1.81, 8.96, 6.946], [7.127, 4.114, 2.791], [4.541, 2.49, 7.43], [8.885, 7.074, 0.73], [9.042, 3.973, 8.888], [4.552, 5.228, 0.617], [7.278, 4.466, 0.306], [7.362, 2.023, 7.849], [2.903, 8.033, 4.567], [10.623, 1.399, 8.73], [4.978, 10.175, 2.932]], "Ta": [[8.947, 3.657, 3.63], [3.228, 5.157, 2.153], [9.271, 0.179, 4.733], [4.43, 7.302, 10.529], [3.719, 10.455, 9.511]], "Ti": [[5.148, 8.64, 6.171], [5.922, 3.716, 4.343], [8.854, 3.476, 0.052], [1.146, 8.312, 5.204], [8.89, 0.577, 1.28], [2.359, 7.441, 7.977]], "Zr": [[0.791, 3.053, 1.778], [5.603, 3.416, 1.023], [0.743, 9.691, 1.955], [4.158, 8.32, 2.898], [9.952, 8.343, 9.879], [7.668, 4.113, 7.294], [8.748, 0.538, 8.609], [10.115, 6.427, 7.123], [3.322, 1.062, 2.354], [10.408, 6.575, 2.171], [3.583, 6.006, 5.301], [3.754, 1.446, 5.924], [7.852, 7.555, 5.131], [0.579, 3.26, 8.584], [0.838, 0.153, 7.187], [7.347, 6.172, 1.61], [4.009, 4.295, 8.399], [1.125, 3.838, 5.307]]}}, "run_times": ["melt and quench on the learned potential PET-MAD-S 1.6 (with VASP's single points, to correct its pressure), 6 runs (97 to 100 atoms): 5,892 to 11,928 s each on 4 vCPUs (AMD EPYC).", "r²SCAN+rVV10 relaxation in VASP, 6 runs (97 to 100 atoms): 282 to 2,543 s each on 16 vCPUs (AMD EPYC, Intel Xeon).", "r²SCAN response to a field in VASP, 4 runs (97 to 99 atoms): 919 to 2,209 s each on 16 vCPUs (AMD EPYC, Intel Xeon).", "r²SCAN+rVV10 force constants in VASP, 4 runs (97 to 99 atoms): 723 to 1,482 s each on 16 vCPUs (AMD EPYC).", "r²SCAN+rVV10 elastic constants in VASP, 6 runs (97 to 100 atoms): 777 to 1,385 s each on 16 vCPUs (AMD EPYC, Intel Xeon).", "HSE06 levels in VASP, 4 runs (97 to 99 atoms): 251 to 299 s each on 16 vCPUs (AMD EPYC).", "r²SCAN optical spectrum in VASP, 4 runs (97 to 99 atoms): 650 to 1,247 s each on 16 vCPUs (AMD EPYC)."]}